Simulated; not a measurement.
{"fragment": "CCHCHCHCHC", "formula": "C6H4", "face": "C54-TiSi₂(131)", "about": "Part of a network of reactions for the thermal atomic layer deposition of TiSi2 on itself. The slab was cut from the crystal at rev-vdW-DF2's lattice (a = 4.805, b = 8.267, c = 8.541 Å), and is 7.5 Å thick, with its lowest 50% of atoms held and Si and Ti outermost. In rev-vdW-DF2 its surface energy is 10% above that of the lowest face that was tried, (111), at chemical potentials midway between those of the film's equilibria with its two neighbouring solids. In rev-vdW-DF2's tests of this slab with Cl, CO and an adatom, a finer k-mesh than the energies' moved an energy of adsorption by up to 0.01 eV (0.8%), a wider cell (where the site was the same) by 0.008 eV (0.5%), and more held layers by 0.01 eV (0.7%), where the percentages are of those energies' mean size. By rev-vdW-DF2's static energies this ending would take up more Si even at the film's Si-poor limit, so a lone fragment here binds to a face that would probably be partly covered. The film is taken to be this form of the crystal, though it may grow in another, or be amorphous.", "method": "Plane-wave PAW DFT. rev-vdW-DF2 made the structures and vibrations, from starts that learned potentials proposed, and r²SCAN+rVV10, optB88-vdW and RPBE are single points on those structures. optB88-vdW is close kin to rev-vdW-DF2, so their agreement shows little, and RPBE has no dispersion, so it binds large fragments too weakly. A star marks what is adsorbed. Each fragment is alone in its cell on a clean face, where a film that grows is crowded and rough. Energies are electronic, with no zero-point energy unless they say so. The slab is Ti24Si48, with its lowest 36 atoms held, in a cell of 1.11 nm² by 25 Å, with a dipole correction. Its k-mesh is 2×2 shifted for structures and 3×3 shifted for energies, which are extrapolated from a Gaussian smearing of 0.2 eV. Each energy had a search for lower electronic states. rev-vdW-DF2's also tested for a magnet, and the other methods have spin only where it found one. Free molecules and solids were relaxed in rev-vdW-DF2 too, in cells and meshes of their own, and each method has one cutoff for them and the slab. Atoms count as bonded within 1.22 times the sum of their covalent radii plus 0.1 Å, and hollows of different stacking aren't told apart. Wavenumbers are with the slab held still, so by the reduced mass the stretch of a bond to one of its atoms is too low, by up to about half where that atom is much the lighter.", "search": "The learned potential PET-MAD relaxed 112 starts, which were made by docking it at random sites. It then tried 96 changes to the lowest. Another learned potential relaxed 144 more starts. DFT relaxed 5 of the proposed structures.", "known_errors": ["Against 9 binding energies of H, O and small molecules on Ru, Rh and Ir, derived from measurements, the mean absolute error was 0.33 eV (29% of the mean size) in rev-vdW-DF2, 0.49 (43%) in r²SCAN+rVV10, 0.33 (29%) in optB88-vdW and 0.29 (25%) in RPBE. In rev-vdW-DF2, all of them were too strong. RPBE's error is mostly that of NH₃ and two alkanes, which it binds too weakly or not at all. In rev-vdW-DF2, 7 differences between them of over 0.2 eV (0.61 on average) were 25% off, and 100% had the right sign. So rev-vdW-DF2 missed our pass mark (0.2 eV and 25%, with differences under 50% off and 85% right in sign). Trends between faces are barely tested. No measured case had a halogen, a precursor or a large ligand, or was on Mo or a compound.", "A random 75 early fragments were searched again, about three times as hard and from another seed. In rev-vdW-DF2 that found a state over 0.1 eV lower (3% of a mean formation energy) in 6 of them, by at most 0.8 eV. The larger ones among them had had about 50 to 65 starts on PET-MAD, where later ones have 112."], "first_starts_that_became_something_else_on_PET-MAD": {"cyclo[CCCHCHCHCH]*": 3, "cyclo[CCH(C)CHCHCH]*": 3, "CHCCHCHCHC*": 2, "cyclo[CCH(CHCHC)CH]*": 1}, "formation_energy_eV": {"reaction": "6 CH4(g) → CCHCHCHCHC* + 10 H2(g)", "rev-vdW-DF2": 6.24, "r²SCAN+rVV10": 7.16, "optB88-vdW": 6.23, "RPBE": 8.35, "range": "2.12 eV, 30% of their mean size (0.93 eV without RPBE)", "signs": "agree"}, "in_rev-vdW-DF2": {"bonded": "C to 1 Si and 2 Ti; C to 1 Ti (×3); C to 1 Si and 1 Ti; C to 2 Si and 1 Ti", "bonds_to_the_slab_Å": {"C1–Si(s)": [1.81], "C1–Ti(s)": [2.11, 2.22], "C2–Ti(s)": [2.34], "C4–Ti(s)": [2.36], "C6–Ti(s)": [2.34], "C8–Si(s)": [2.38], "C8–Ti(s)": [2.62], "C10–Si(s)": [1.95, 2.11], "C10–Ti(s)": [2.04]}, "own_bonds_Å": {"C1–C2": 1.43, "C2–C4": 1.42, "C4–C6": 1.43, "C6–C8": 1.42, "C8–C10": 1.44}, "bader_charge_e": -3.07, "bader_charges_e": {"C1": -1.4, "C2": -0.08, "C4": -0.12, "C6": -0.17, "C8": -0.14, "C10": -1.32}, "work_function_eV": {"clean": 4.38, "with_it": 4.34}, "d_band_centre_of_the_bonded_atoms_when_clean_eV": 1.04, "largest_move_of_a_slab_atom_Å": 0.2, "wavenumbers_cm-1": "179 210 260 273 327 358 400 425 440 461 527 607 775 788 834 864 915 954 1079 1159 1227 1248 1285 1363 1420 1429 2960 2978 3046 3065", "poses_and_their_eV_above_it_on_the_structures_mesh": [["C to 1 Si and 2 Ti; C to 1 Ti (×3); C to 1 Si and 1 Ti; C to 2 Si and 1 Ti", 0.0], ["C to 3 Si and 1 Ti; C to 1 Ti; C to 2 Si and 2 Ti", 0.22], ["C to 2 Si and 1 Ti; C to 1 Ti; C to 1 Si and 2 Ti", 0.23], ["C to 1 Si and 2 Ti; C to 1 Ti (×3); C to 2 Si and 2 Ti", 0.27], ["C to 2 Si and 1 Ti (×2); C to 1 Ti", 0.29]], "structure_Å": "C1 0.00 0.00 1.03; C2 -0.98 0.31 2.02; H3 -1.58 -0.53 2.38; C4 -1.51 1.57 2.41; H5 -2.45 1.52 2.95; C6 -1.09 2.87 2.01; H7 -1.78 3.70 2.19; C8 0.24 3.15 1.57; H9 1.00 2.43 1.92; C10 0.78 4.29 0.89; Ti(s) -0.25 -1.41 -0.52; Ti(s) -1.22 1.58 0.07; Si(s) 1.46 0.52 0.09; Si(s) 0.99 2.89 -0.67; Si(s) -0.13 5.81 0.08; Ti(s) 2.50 4.82 -0.09"}, "run_times": ["a search for a fragment's poses with the learned potential PET-MAD (82 atoms): 680 s on 16 vCPUs (AMD EPYC).", "relaxations with a learned potential, and not DFT (82 atoms): 31 s on one shared H100.", "rev-vdW-DF2 relaxation of a slab, 6 runs (72 to 82 atoms): 31 to 208 s each on 16 vCPUs (AMD EPYC, Intel Xeon).", "rev-vdW-DF2 single point on a slab, with a search for lower electronic states, 3 runs (72 to 82 atoms): 14 to 344 s each on 16 vCPUs (AMD EPYC).", "r²SCAN+rVV10 single point on a slab, with a search for lower electronic states, 2 runs (72 to 82 atoms): 104 to 127 s each on 16 vCPUs (AMD EPYC).", "optB88-vdW single point on a slab, with a search for lower electronic states, 2 runs (72 to 82 atoms): 31 to 39 s each on 16 vCPUs (AMD EPYC).", "RPBE single point on a slab, with a search for lower electronic states, 2 runs (72 to 82 atoms): 40 to 85 s each on 16 vCPUs (Intel Xeon).", "rev-vdW-DF2 force constants of an adsorbate by finite differences in the DFT code, 2 runs (82 atoms): 335 to 443 s each on 16 vCPUs (AMD EPYC, Intel Xeon)."]}